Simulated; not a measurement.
{"formula": "Ca2MnO4", "space_group": "I4_1/acd", "property": "magnetocrystalline anisotropy and orbital moments", "method": {"name": "r²SCAN with spin–orbit coupling, in the projected form, by second variation, without the spins' canting", "program": "dft", "known_error": "On insulators with first-row d³ or high-spin d⁵ ions in our tests, it missed the measured anisotropy by up to 0.35 meV per magnetic atom. On eight of those in the DFT code, second variation missed by up to 0.13 meV, which was half of that crystal's measured value, and gave the wrong sign for one with a tiny anisotropy. r²SCAN has no unique form for spins that can tilt. On 60 random magnets with small cells, in the DFT code but with older PAW data and coarser k-meshes, the spin–orbit part in its multicollinear form, which we trust less, differed from the projected form's by a median of 21%, and had the other sign for 6."}, "notes": ["In the calculated order, spins are opposed in all of the Mn–Mn pairs at 3.66 Å and in none at 5.17 Å. The real crystal's pattern can be another.", "Spin–orbit coupling is added to the collinear state by second variation. In r²SCAN the spin moments within atomic spheres are Mn ±2.39 μB. This calculation leaves out the U, so its moments and gap differ from the ground state's. Without spin–orbit coupling, and on a rough k-mesh, the gap is about 1.5 eV.", "The anisotropy is for 0 K, and includes the dipolar energy. We haven't tested the orbital moments against measurements.", "The remaining notes are on the crystal's structure and ground state.", "In our tests on oxides, the gap in r²SCAN with a U missed measured ones by 0.5 eV on average, and was about as often too wide as too narrow.", "r²SCAN+U can choose the wrong magnetic order, or give one to a crystal that really has none."], "caution": "Some of these results are doubtful; see the notes after them.", "structure": {"origin_choice": 2, "cell": {"a": 5.169, "c": 24.134}, "sites": [["Ca", "16d", 0, 0.25, 0.0507], ["Mn", "8a", 0, 0.25, 0.375], ["O", "16d", 0, 0.25, 0.2945], ["O", "16f", 0.2053, 0.4553, 0.125]], "relaxed_in": "r²SCAN+U (U = 1.7 eV on Mn)", "starting_structure": "a calculated one from the Materials Project"}, "values": {"anisotropy_constant_MJ_per_m3": 0.086, "anisotropy_energy_meV_per_magnetic_atom": 0.043, "easy_axis": "c", "direction_is_clear_of_the_known_error": false, "orbital_moments_μB": {"spins along c": {"Mn": -0.015}, "spins along a": {"Mn": -0.014}}}, "ground_state": {"method": "r²SCAN+U", "program": "dft", "energy_above_hull_meV_per_atom": 0, "magnetic_order": "antiferromagnetic"}, "notes_on_the_results": {"notes": ["The easy axis comes out as c. Spins at right angles to it, along a, cost 0.043 meV per magnetic atom more, so K = 0.086 MJ/m³. K is less than semilocal functionals usually miss by in an insulator, so which direction is easier isn't settled.", "In meV per magnetic atom, the energy along a less that along c is made of +0.0292 from spin–orbit coupling in second variation and +0.0140 from the dipolar fields between the atoms (without a sample's shape). Half the change in each element's spin–orbit energy is Ca −0.0008, Mn +0.0291, O +0.0016. That splits what two elements cause together equally between them, and would add up to the first part if second order were exact.", "Orbital moments are means over a site's atoms, projected on orthogonalised (Löwdin) atomic orbitals, in second variation, and positive where parallel to the atom's spin.", "The dipolar part is summed over the spin density of the run without spin–orbit coupling. It leaves out each atom's field on itself, taking an atom to be all the points that lie nearest to it. With touching spheres as the atoms, it would be +0.0173 meV per magnetic atom, in place of +0.0140.", "In its projected form, r²SCAN sees the spin density only along the direction that is being tested, so a tilt of the spins away from that direction has no exchange field. Symmetry lets the spins cant when they lie along some of these directions. The projected form leaves out the energy of that canting, which can exceed the whole anisotropy, and reverse its sign. Second variation in the multicollinear form, which includes canting but can also give an ion a false anisotropy, above all one of spin ½, would make the whole energy along a less that along c +0.011 meV per magnetic atom, in place of +0.043.", "The finest k-mesh has 392 points, with a smearing of 0.05 eV. The directions are compared by their free energies at that smearing. The PAW data and the cutoff, of 594 eV, are the defaults of the DFT code."]}, "run_times": {"this_property": ["r²SCAN single point (28 atoms, 49 k-points, spin-polarised): 28 s on 4 vCPUs (Intel Xeon).", "NumPy and SciPy, dipolar sum over the spin density: 28 s on 4 vCPUs (Intel Xeon).", "r²SCAN single point with force-theorem magnetic anisotropy, continued from the converged state, 3 runs (28 atoms, 49 k-points, spin-polarised): from 2.1 min to 8.5 min (392-point k-mesh for the non-self-consistent bands) on 4 vCPUs (Intel Xeon), summing to 17 min.", "Together these used 73 vCPU-minutes."]}}